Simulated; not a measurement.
{"formula": "NH4CrF4", "space_group": "P4_2/mbc", "property": "Bader charges", "method": {"name": "r²SCAN+U+rVV10 (U = 1 eV on Cr), with Bader's analysis of the density", "program": "our DFT code", "known_error": "In our tests on over 100 crystals, our DFT code's and VASP's mean charges of an element differed by 0.01 e in the median, and by about 0.3 e at most, in perchlorates, where our DFT code's match a calculation with all the electrons."}, "notes": ["A Bader charge is not an oxidation state: in a salt it's usually smaller, and in an alloy it also counts how the atoms share the space.", "Our own script averages the atoms' charges, and gives any maximum of the density on a bond between two like atoms of a non-metal or metalloid to those atoms.", "The remaining notes are on the crystal's structure and ground state.", "In our tests on five chlorides and bromides, the gap in r²SCAN with a U was up to 1.5 eV too narrow. We have tested no fluoride, whose gap may be several eV too narrow.", "r²SCAN+U+rVV10 can choose the wrong magnetic order, or give one to a crystal that really has none."], "structure": {"cell": {"a": 5.187, "c": 12.849}, "sites": [["N", "4b", 0, 0, 0.25], ["H", "16i", 0.0017, 0.1634, 0.2045], ["Cr", "4c", 0, 0.5, 0], ["F", "8f", 0, 0.5, 0.1468], ["F", "8h", 0.1788, 0.179, 0]], "relaxed_in": "r²SCAN+U+rVV10 (U = 1 eV on Cr)", "starting_structure": "a guess, made by putting other elements into another crystal's structure, and relaxing or resizing it with learned potentials"}, "values": {"mean_charges_e": {"N": -1.16, "H": 0.51, "Cr": 2.08, "F": -0.74}, "mean_basin_volumes_Å3": {"N": 14.3, "H": 2.6, "Cr": 7.3, "F": 13.6}}, "ground_state": {"method": "r²SCAN+U+rVV10", "program": "our DFT code", "energy_above_hull_meV_per_atom": 0, "magnetic_order": "antiferromagnetic"}, "run_times": {"this_property": ["Our DFT code, r²SCAN+U+rVV10 single point with Bader charges (40 atoms, 100 k-points, spin-polarised): 34 s on 16 vCPUs (Intel Xeon)."]}}